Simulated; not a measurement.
{"formula": "La6InSn2", "space_group": "P-62m", "property": "magnetic ground state among collinear orders", "method": {"name": "r²SCAN", "program": "dft", "known_error": "On metals with no moment on V to Ni or in an f shell in our tests, it told rightly whether a magnet has a net moment or is an antiferromagnet in 4 of 7, gave moments to 7 of 18 that have no magnetic order, and made weak magnets' moments several times too large. Its competing phases and elements may have used any of our builds. Put on one zero, their energies agreed within 0.13 meV per atom in nine of ten, but about one magnetic run in fifty ended in another state."}, "notes": ["The moments are spins alone, and a site's is that within a sphere whose radius is about 0.4 of its atom's shortest bond.", "A label such as La1 counts that element's sites, in the structure's order.", "The values with spin–orbit coupling rest on a further run, with no atom moved and the spins started along c. All the others leave it out.", "The polarisation is averaged over about 0.1 eV.", "r²SCAN can give a metal moments that are too large, or that the real one lacks, and can choose the wrong order."], "caution": "Some of these results are doubtful; see the notes after them.", "values": {"magnetic_order": "ferromagnetic", "kind_of_order_is_decided_in_this_method": true, "net_moment_μB_per_formula_unit": 4.99, "magnetisation_T": 0.19, "site_moments_μB": {"La1": 0.44, "La2": 0.32, "In": -0.09, "Sn": -0.07}, "spin_polarisation_at_fermi_level_percent": 97, "with_spin_orbit": {"sizes_of_spin_moments_μB": {"La": {"from": 0.32, "to": 0.44}}, "net_spin_moment_μB_per_formula_unit": 5.0}, "without_it_on_the_same_k_points": {"sizes_of_spin_moments_μB": {"La": {"from": 0.32, "to": 0.44}}, "net_spin_moment_μB_per_formula_unit": 5.0}, "list_of_orders": [{"order": "parallel spins", "energy_meV_per_magnetic_atom": 0}, {"order": "parallel spins (0.3 μB on only 5/6 of the La)", "energy_meV_per_magnetic_atom": 20}, {"order": "spins opposed in 2/3 of the La1–La2 pairs at 3.73 Å, none at 3.94 Å and 2/3 of the La1–La1 pairs at 4.59 Å (0.3 μB on La)", "energy_meV_per_magnetic_atom": 27}, {"order": "spins opposed in all of the La1–La2 pairs at 3.73 Å, none at 3.94 Å and 2/3 of the La1–La1 pairs at 4.59 Å (0.3 μB on only 2/3 of the La)", "energy_meV_per_magnetic_atom": 37}]}, "structure": {"cell": {"a": 8.785, "c": 4.702}, "sites": [["La", "3f", 0.4113, 0, 0], ["La", "3g", 0.7411, 0, 0.5], ["In", "1a", 0, 0, 0], ["Sn", "2d", "1/3", "2/3", 0.5]], "relaxed_in": "r²SCAN", "starting_structure": "a calculated one from the Alexandria database"}, "ground_state": {"method": "r²SCAN", "program": "dft", "energy_above_hull_meV_per_atom": 0}, "notes_on_the_results": {"notes": ["By their coarse meshes of k-points, the list's energies can be several meV off.", "This is the lowest state found from ten collinear starts. The list's distances and energies, per La, are from rougher runs with fewer k-points, on the structure relaxed from parallel spins. With the two compared states relaxed and with the full k-points, the best other state lies 27 meV per La higher. The list leaves out further states, from +34 up."]}}